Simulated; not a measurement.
{"formula": "Rb3Ce3MgS8", "space_group": "R-3m", "property": "a calculation that gave no result", "of": {"calculation": "magnetocrystalline anisotropy", "settings": {"functional": "r2SCAN", "self-consistent": false}}, "method": {"name": "magnetocrystalline anisotropy, for the crystal as relaxed in r²SCAN+rVV10", "program": "dft"}, "notes": ["The remaining notes are on the crystal's structure and ground state.", "r²SCAN leaves the 4f electron of trivalent Ce at the Fermi level, which can make an insulator a metal. A partly filled 4f shell has several states in r²SCAN, and a calculation can end in one that is up to 0.1 eV per atom above the lowest.", "r²SCAN+rVV10 can give a metal moments that are too large, or that the real one lacks, and can choose the wrong order."], "caution": "The crystal's structure or ground state is in some doubt; see the notes after the results.", "structure": {"cell": {"a": 8.104, "c": 23.044}, "sites": [["Rb", "9d", 0.5, 0, 0.5], ["Ce", "9e", 0.5, 0, 0], ["Mg", "3a", 0, 0, 0], ["S", "6c", 0, 0, 0.2674], ["S", "18h", 0.1638, 0.8362, 0.0616]], "relaxed_in": "r²SCAN+rVV10", "starting_structure": "a calculated one from the Alexandria database"}, "ground_state": {"method": "r²SCAN+rVV10", "program": "dft", "energy_above_hull_meV_per_atom": 57, "magnetic_order": "ferromagnetic", "kind_of_order_is_decided_in_this_method": false}, "notes_on_the_results": {"notes": ["The anisotropy is not settled, since the spins' response to spin–orbit coupling could not be solved.", "The remaining notes are on the crystal's structure and ground state.", "The magnetic order is undecided, since the lowest states are too close to rank with confidence.", "The ground state's Fermi level lies less than 0.1 eV above a gap of about 1.1 eV, with 1 electron between them for every 15 atoms, and less than 0.1 eV below a gap of about 0.4 eV, with 2 holes between them for every 15 atoms."]}, "run_times": {"this_calculation": ["r²SCAN single point with force-theorem magnetic anisotropy, stopped by an error (15 atoms, 108 k-points, spin-polarised): 1.7 min on 16 vCPUs (Intel Xeon)."]}}